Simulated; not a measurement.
{"formula": "LiZnAsS4", "space_group": "I-4", "property": "band gap", "method": {"name": "HSE06, without phonons or spin–orbit coupling, but for the values that name the coupling", "program": "dft", "known_error": "In our tests on 150 semiconductors to which it gave 1 to 4 eV, HSE06 missed the measured gap by 0.3 eV on average, and was up to about 1 eV too narrow in ionic ones."}, "notes": ["Coordinates of k are in the reciprocal axes of the conventional cell."], "values": {"band_gap_eV": 3.12, "gap_type": "indirect", "valence_top_at": "zone-boundary point k = (0.5, 0.5, 0)", "conduction_bottom_at": "zone-boundary point k = (0, 0, 1)", "least_direct_gap_eV": 3.41, "least_direct_gap_at": "zone-boundary point k = (0.5, 0.5, 0)", "band_gap_with_spin_orbit_eV": 3.12}, "structure": {"cell": {"a": 5.812, "c": 9.252}, "sites": [["Li", "2a", 0, 0, 0], ["Zn", "2b", 0, 0, 0.5], ["As", "2c", 0, 0.5, 0.25], ["S", "8g", 0.2201, 0.2641, 0.3698]], "relaxed_in": "r²SCAN", "starting_structure": "a calculated one from the Alexandria database"}, "ground_state": {"method": "r²SCAN", "program": "dft", "energy_above_hull_meV_per_atom": 41, "band_gap_eV": 2.31, "magnetic_order": "none"}, "notes_on_the_results": {"notes": ["Spin–orbit coupling doesn't change the gap in r²SCAN on this structure, and so is taken not to change HSE06's."]}, "run_times": {"this_property": ["HSE06 single point with band energies (7 atoms, 4×4×4 k-mesh, bands at 2 k-points): 18 s on 16 vCPUs (Intel Xeon).", "r²SCAN+SOC single point with band energies (7 atoms, 4×4×4 k-mesh, with a search for the band edges over many further k-points): 14 s on 16 vCPUs (Intel Xeon).", "Together these used 8.5 vCPU-minutes.", "Of these, the runs added for a study of the band edges with spin–orbit coupling (methods run: r²SCAN+SOC) used 3.7 vCPU-minutes.", "A calculation may also rest on runs that weren't added for it."]}}